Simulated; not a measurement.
{"formula": "MgIn2", "space_group": "Cmcm", "property": "orbital make-up of the electronic states", "method": {"name": "r²SCAN, with Löwdin's projections of the states", "program": "our DFT code", "known_error": "In our tests on 61 crystals, our DFT code and VASP agreed within 0.05 eV on a centre and 1 point on a share nine times in ten, but another choice of orbitals often changes a share by 10 to 60% of itself, and typically moves a centre by 0.1 eV, or by 0.3 for an early metal's d and 0.7 for a metal's p."}, "notes": ["Our DFT code projects the states on free atoms' orbitals, made orthogonal by Löwdin's method, and our own script averages over energy, so counts and shares are approximate.", "A shell's centre is the mean energy of the middle 80% of its filled states, over all its element's atoms, and its marks are the means around their 10% and 90% points. Its count includes its share of the bonds, so a formally empty shell has one too.", "Energies are from the Fermi level, and states are counted down to −17 eV. A shell may have gaps between its marks, so its centre is a mean and needn't be a level. Weight in a distant band can pull a mark far out, and the centre too.", "Densities of states are of both spins, and are converged to about 5%, except beside narrow peaks and in dips. Those at the Fermi level are averaged over about 0.1 eV, so beside a steep edge they take in its tail.", "The rest of the states lies in shells that aren't named, such as most elements' outer s, or in no orbital, as between the atoms. Most metals' empty p shells aren't projected on, so their neighbours' counts and shares take in part of that weight.", "These states are calculated without spin–orbit coupling, which would split In 5p."], "caution": "The crystal's structure or ground state is in some doubt; see the notes after the results.", "values": {"filled_shells": {"In 5s": {"electrons_per_atom": 1.4, "centre_eV": -4.92, "lower_mark_eV": -8.4, "upper_mark_eV": -1.0}, "In 5p": {"electrons_per_atom": 2.2, "centre_eV": -3.3, "lower_mark_eV": -7.3, "upper_mark_eV": -0.6}}, "states_at_the_fermi_level_per_eV_per_atom": 0.4, "mean_states_per_eV_per_atom_in_ranges_from_the_fermi_level": {"−1.5 to 0 eV": 0.39, "−0.3 to 0 eV": 0.41, "0 to 0.3 eV": 0.39, "0 to 1.5 eV": 0.44}, "shares_at_the_fermi_level_percent": {"In 5p": 61, "In 5s": 23, "the rest": 16}, "states_at_the_fermi_level_per_eV_per_atom_of_its_element": {"In 5s": 0.14, "In 5p": 0.36}}, "structure": {"cell": {"a": 3.529, "b": 15.797, "c": 5.224}, "sites": [["Mg", "4c", 0, 0.1068, 0.25], ["In", "4c", 0, 0.4419, 0.25], ["In", "4c", 0, 0.7724, 0.25]], "relaxed_in": "r²SCAN", "starting_structure": "a calculated one from the Alexandria database"}, "ground_state": {"method": "r²SCAN", "program": "our DFT code", "energy_above_hull_meV_per_atom": 49, "magnetic_order": "none"}, "notes_on_the_results": {"notes": ["Within 1.5 eV of the Fermi level the density of states, per eV and atom and averaged over about 0.1 eV, is highest (0.50) at +1.20 eV. Within 1.5 eV of the Fermi level it is lowest (0.33) at −1.25 eV.", "The remaining notes are on the crystal's structure and ground state.", "Another structure of this formula, one built by analogy with a form of MgAl₂, in space group I4_1/amd, lies 31 meV per atom below the crystal."]}, "run_times": {"this_property": ["Our DFT code, r²SCAN single point with density of states (6 atoms, 700 k-points, 4,693-point k-mesh for the density of states): 35 s on 16 vCPUs (Intel Xeon)."]}}